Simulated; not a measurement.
{"property": "adsorption energy", "adsorbate": "C4F8", "adsorbate_name": "octafluorocyclobutane", "adsorbate_formula": "C4F8", "surface": "Mo(110), with half a layer of O in threefold hollows (2×1)", "series": ["Adsorption of the fluorocarbons on Mo(110), with half a layer of O in threefold hollows (2×1), changing the carbon frame", "Adsorption of C4F8 on metals with adsorbed O, changing the metal, with its usual cover of O", "Adsorption of C4F8 on the metals, nitrides and oxides that meet in selective deposition, changing the surface"], "definition": "The energy of the slab with one adsorbate, less those of the relaxed clean slab and the free adsorbate, so that a negative one means binding. It has no zero-point, thermal or spin–orbit term.", "method": "Plane-wave PAW DFT, with a dipole correction and Gaussian smearing of 0.2 eV, extrapolated to none. r²SCAN+rVV10 relaxed the slabs at a cutoff of 570 eV with a Γ-centred 3×3 mesh. rev-vdW-DF2 and vdW-DF2 each relaxed the lowest structure and its references again, with no search of its own (so a looser form may be lower in it) and with the slab scaled to its own lattice, at 510 eV (570 for vdW-DF2). The free adsorbate is in a box, at Γ with 0.01 eV of smearing, relaxed from a conformer that the learned potential OrbMol chose. The DFT code's cutoffs are the middle of a smooth edge, and its single points have its search for lower electronic states. The slab's runs have no spin.", "slab": "The slab was cut from the bulk crystal, with 4 atomic layers. The lowest 2 are held at the bulk's places. Its cell has 64 Mo and 8 O, and one adsorbate on one side, which is 0.89 per nm².", "search": "The learned potential PET-MAD with D3 and another learned potential proposed poses from 240 starts and 48 further moves. DFT took a few steps in 10 trials, and went on to relax 4. The search was for the whole molecule, and didn't look for its reactions, whose products may lie much lower. Starts were put in contact, so a barrier may lie between the gas and a structure here.", "known_errors": "This sort of face wasn't checked against measurements. On others r²SCAN+rVV10 mostly bound small adsorbates too strongly, with mean errors of 23% for atoms, radicals and CO on bare metals, 31% for other molecules there and 41% on bare conducting compounds. Against the RPA on its own structures, on Cu, Ru, Mo and TiN, r²SCAN+rVV10 bound molecules more strongly by 0.42 eV on average (44%, in 38 cases), and atoms and radicals by 0.45 eV (12%, in 17). rev-vdW-DF2 did so by 21% and 13%. In 70 random cases, two searches that were at least as thorough as this one differed by over 0.05 eV in five (by up to 1.2 eV, or about 50%), and in a sixth only one of them found a minimum with the molecule whole. So a lower structure is missed in a few per cent or more. In 25 cases, 1.3 to 2 times the area moved the energy by 0.02 eV on average (1%), and 0.19 at most. On ten metallic faces two more held layers moved CO's and O's energies by 0.06 eV on average (2%), and by 0.13 at most.", "notes": ["The pattern of O is borrowed from W(110)."], "adsorption_energy_eV": {"r²SCAN+rVV10": -0.49, "rev-vdW-DF2": -0.33, "vdW-DF2": -0.38}, "agreement": "The 3 functionals agree on the sign. They span 0.16 eV, or 33% of r²SCAN+rVV10's value.", "in_r²SCAN+rVV10": {"geometry": {"about": "A bond here is a distance within 0.4 Å of the sum of two covalent radii, or 0.3 Å with H.", "binding": "No atom of it is within bonding distance of the surface, and it has no ordinary hydrogen bond.", "pair_that_comes_nearest_to_a_bond_ang": {"adsorbate F to surface Mo": 3.05}, "height_of_its_lowest_F_over_the_outermost_O_ang": 1.75, "its_most_changed_bonds_free_and_adsorbed_ang": {"C–F": [[1.331, 1.345], [1.34, 1.332], [1.34, 1.346], [1.331, 1.327]]}, "largest_move_in_the_slab_but_for_H_ang": {"O": 0.01}, "shortest_distance_to_its_periodic_images_ang": 7.73}, "parts_of_the_energy_eV": {"straining_the_slab": 0.0, "straining_the_adsorbate": 0.01, "joining_the_two_in_those_shapes": -0.5}, "rVV10's_term_within_the_whole_eV": -0.36, "bader_charges_e": {"net_on_the_adsorbate's_atoms": -0.05}, "dipole_of_the_free_adsorbate_debye": 0.0, "work_function_clean_and_covered_eV": [5.17, 5.02], "d_band_centre_of_the_clean_site_from_the_fermi_level_eV": {"Mo": -0.37}, "structure": {"about": "In Å, from the slab's nearest atom, with z along the outward normal.", "cell_ang": [[10.891, 0.0, 0.0], [-3.63, 10.268, 0.0], [0.0, 0.0, 29.0]], "adsorbate": ["F -1.60 -1.68 1.75", "C -1.00 -1.01 2.75", "F 0.30 -1.29 2.79", "C -1.70 -1.19 4.15", "F -2.92 -1.72 4.03", "F -1.00 -1.85 5.07", "C -1.75 0.37 4.31", "F -0.82 0.82 5.16", "F -2.94 0.89 4.61", "C -1.29 0.53 2.81", "F -2.32 0.88 2.02", "F -0.26 1.33 2.62"], "nearest_atoms_of_the_slab": ["O 0.00 0.00 0.00", "O -0.90 2.57 -0.01", "Mo -1.42 -0.85 -1.18", "O 0.90 -2.58 0.00", "Mo -2.32 1.72 -1.18", "O -4.53 -2.57 0.00", "Mo -0.50 -3.41 -1.19", "Mo -3.10 -3.52 -1.12", "O -5.44 -0.01 0.00", "Mo -4.01 -0.95 -1.12", "Mo 0.53 1.62 -1.12"]}}, "as_the_other_functionals_relaxed_it": {"rev-vdW-DF2": {"lattice_longer_by_percent": 0.1, "distance_from_its_F_to_Mo_ang": 3.23}, "vdW-DF2": {"lattice_longer_by_percent": 2.7, "distance_from_its_F_to_Mo_ang": 3.35}}, "orbital_levels_from_the_vacuum_eV": {"about": "An empty level within 1.2 eV of the vacuum is left out.", "r²SCAN+rVV10": {"free_adsorbate": {"highest_filled": -8.22, "lowest_empty": -1.9}}}, "runs_below": "They are those on the slab with its adsorbate, and any that ran out of memory. The references' had like inputs, and are left out with their warnings. The first steps were stopped after six on purpose, which the DFT code can call a failure.", "run_times": ["relaxations with a learned potential, and not DFT (84 atoms): 17 s on one shared H100.", "search for poses with the learned potential PET-MAD-S 1.6.0 and D3 (84 atoms): 968 s on 16 vCPUs (AMD EPYC).", "r²SCAN+rVV10 first steps from several poses in the DFT code, 3 runs (84 atoms): 974 to 2,068 s each on 8 vCPUs (AMD EPYC).", "r²SCAN+rVV10 relaxation, 4 runs (84 atoms): 181 to 464 s each on 8 vCPUs (AMD EPYC, Intel Xeon).", "r²SCAN+rVV10 single point, 4 runs (84 atoms): 189 to 675 s each on 16 vCPUs (AMD EPYC, Intel Xeon).", "run in the DFT code that needed more memory, 2 runs: 179 to 353 s each on 8 vCPUs (AMD EPYC).", "rev-vdW-DF2 relaxation (84 atoms): 629 s on 8 vCPUs (Intel Xeon).", "rev-vdW-DF2 single point (84 atoms): 72 s on 16 vCPUs (AMD EPYC).", "vdW-DF2 relaxation (84 atoms): 1,063 s on 16 vCPUs (Intel Xeon).", "vdW-DF2 single point (84 atoms): 96 s on 16 vCPUs (Intel Xeon)."]}